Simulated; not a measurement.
{"formula": "Sr3RhAmO6", "space_group": "R-3c", "property": "magnetic ground state among collinear orders", "method": {"name": "r²SCAN", "program": "dft", "known_error": "On compounds of Ce, Yb and the actinides in our tests, it told rightly whether a magnet has a net moment or is an antiferromagnet in 29 of 41, and gave moments to 30 of 43 that have no magnetic order."}, "notes": ["The moments are spins alone, and a site's is that within a sphere whose radius is about 0.4 of its atom's shortest bond.", "The values with spin–orbit coupling rest on a further run, with no atom moved and the spins started along c. All the others leave it out.", "Nearly all the compounds of Am from which the hull is built are copies of like elements' compounds, so a missing competing phase is likelier than usual.", "A partly filled 5f shell has several states in r²SCAN, and a calculation can end in one that is up to 0.1 eV per atom above the lowest, with another gap and another ranking of the magnetic orders. In our tests against measurement, r²SCAN bound trivalent americium too weakly, by about 0.8 eV for each Am atom, and tetravalent by 0.4. So it can make americium divalent where it really isn't.", "The moments on americium are the spins alone, without the orbital moment. In trivalent americium, the usual kind, the orbital moment cancels the spin, so americium may really have no moment.", "r²SCAN puts the filled 5f levels of americium too high and the empty ones too low, so the real gap may be much wider than r²SCAN's, as it was by 1.5 to 2 eV in our tests of three dioxides.", "The ground state's two gaps alone don't show whether spin–orbit coupling has inverted the bands.", "With spin–orbit coupling a gap in r²SCAN is usually too narrow, unless the bands are inverted, so it needn't be nearer the real one than the gap without."], "caution": "Some of these results are doubtful; see the notes after them.", "values": {"magnetic_order": "antiferromagnetic", "kind_of_order_is_decided_in_this_method": true, "net_moment_μB_per_formula_unit": 0.0, "site_moments_μB": {"Am": [5.37, -5.37]}, "with_spin_orbit": {"sizes_of_spin_moments_μB": {"Am": 5.19}}, "without_it_on_the_same_k_points": {"sizes_of_spin_moments_μB": {"Am": 5.37}}, "list_of_orders": [{"order": "the ground state's order (spins opposed in all of the Am–Am pairs at 5.75 Å, all at 5.99 Å and none at 6.84 Å)", "energy_meV_per_magnetic_atom": -2.7}, {"order": "spins opposed in all of the Am–Am pairs at 5.75 Å, 1/3 at 5.99 Å and 2/3 at 6.84 Å", "energy_meV_per_magnetic_atom": -2.3}, {"order": "spins opposed in half of the Am–Am pairs at 5.75 Å, half at 5.99 Å and 1/3 at 6.84 Å", "energy_meV_per_magnetic_atom": -1.1}, {"order": "spins opposed in half of the Am–Am pairs at 5.75 Å, half at 5.99 Å and all at 6.84 Å", "energy_meV_per_magnetic_atom": -1.0}, {"order": "parallel spins", "energy_meV_per_magnetic_atom": 0}]}, "structure": {"cell": {"a": 9.825, "c": 11.49}, "sites": [["Sr", "18e", 0.37, 0, 0.25], ["Rh", "6b", 0, 0, 0], ["Am", "6a", 0, 0, 0.25], ["O", "36f", 0.0239, 0.1824, 0.3924]], "relaxed_in": "r²SCAN", "starting_structure": "a guess, made by putting other elements into another crystal's structure, with its cell estimated from like compounds, by learned potentials and a fit to DFT's volumes"}, "ground_state": {"method": "r²SCAN", "program": "dft", "energy_above_hull_meV_per_atom": 30}, "notes_on_the_results": {"notes": ["By their coarse meshes of k-points, the list's energies can be several meV off.", "Spins are opposed in all of the Am–Am pairs at 5.75 Å and in all at 5.99 Å. The spins form alternating (101) layers, 3.4 Å apart.", "This is the lowest state found from six collinear starts. The list's distances and energies, per Am, are from rougher runs with fewer k-points, on the structure relaxed from parallel spins. With the full k-points, and relaxed only where that promised a gain, this state lies 2.7 meV per Am below parallel spins. Relaxing this order promised next to no gain, so its structure is the one to which the parallel start relaxed. The list leaves out further states, from +0.2 up."]}}